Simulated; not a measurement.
{"material": "Fm-3m HfC(100) on Pnma PtSi(101)", "family": "joints between two conductors", "design": {"substrate": "PtSi", "film": "HfC", "fit": 1}, "method": "One abrupt interface between two stoichiometric slabs in vacuum, at 0 K, with the film strained to the substrate. Indices are on the axes of each space group's standard setting. Each crystal was relaxed beforehand in r²SCAN+rVV10 in VASP. The learned potential PET-MAD ranked its faces and endings, and with D3 chose the arrangement, and but for magnetic metals and some other magnets set the film's thinning and inner displacements and each slab's far face, which DFT holds as they are. r²SCAN+rVV10 in our DFT code (PAW, 480 eV, dipole correction) relaxed up to 6 Å on each side of the interface, and the same atoms of each slab alone, for up to three pairs of endings. The values are those of the pair with the highest work of separation less the cost of its two cuts, which is the potential's less what the bare slabs gain in DFT.", "check_against_measurements": {"summary": "The works were compared with published values for 30 pairs. The 6 pairs of solid elements, whose values rest on estimated surface energies, were 0.27 J/m² off (root mean square), but the 24 of a metal on a carbide, nitride or boride, mostly measured as liquid drops and then raised by 28% (the median by which the solid metals' calculated surface energies exceed their liquids' measured surface tensions), were 1.3 J/m² too high on average, and their differences hardly beat predicting none (1.15 against 1.26 J/m²). The work functions of 41 faces, nearly all of elements, were 0.31 eV off, and 0.11 eV too low on average. Works between other compounds, and the distance, are unchecked. About a fifth of the library was added after this comparison: most of its magnets, ordered alloys and semimetals, every crystal of over 24 atoms, and those with Pr, Nd or a noble gas.", "properties": {"work of separation": {"bar": "missed, with an error in a change of 1.18 J/m², against a bar of 0.45 and 1.44 for predicting no change", "least_change_taken_as_resolved": "1.45 J/m²"}, "contact potential": {"bar": "missed, with an error in a change of 0.41 eV, against a bar of 0.30 and 0.82 for predicting no change", "least_change_taken_as_resolved": "0.45 eV"}}}, "warnings": ["Nothing tests how far the two crystals would react in time, or whether this interface could be grown. Other faces, endings or oxygen contents can give very different values."], "substrate": {"formula": "PtSi", "space_group": "Pnma", "lattice_lengths_A": [5.611, 3.606, 5.932], "face": "(101)", "cells_in_the_ending": 1, "outer_planes_before_relaxing": "Pt₂Si, Si at 0.9 Å, Si at 1.7 Å, Pt₂Si at 2.5 Å", "on_the_relaxed_bare_face": "each element's outermost atom lies at a depth of 0.0 Å for Si and 0.2 Å for Pt", "bare_work_function_eV": 5.13}, "film": {"formula": "HfC", "space_group": "Fm-3m", "lattice_lengths_A": [4.632, 4.632, 4.632], "face": "(100)", "cells_in_the_ending": 1, "outer_planes_before_relaxing": "HfC, HfC at 2.3 Å", "on_the_relaxed_bare_face": "each element's outermost atom lies at a depth of 0.0 Å for C and 0.1 Å for Hf", "note": "The lattice lengths are the unstrained crystal's, and the bare levels the strained film's.", "bare_work_function_eV": 4.13}, "fit": "11 cells of HfC(100) on 4 of PtSi(101), with [013] along [010], in 117.8 Å² and 206 atoms; the film is strained by +2.6% and −2.7% in the plane and +0.3% along its normal", "values": {"work_of_separation_J_per_m2": 2.53, "shortest_distance_across_A": 1.9, "contact_potential_eV": -1.0}, "standard_errors": {}, "definitions": {"work_of_separation_J_per_m2": "The energy to part the interface into two relaxed slabs, with the film still strained.", "shortest_distance_across_A": "The shortest distance between an atom of the substrate and one of the film.", "contact_potential_eV": "The film's work function less the substrate's, on the bare faces that join."}, "search": ["the learned potential PET-MAD, with D3's dispersion, relaxed 32 placings, and has a work of separation of 2.58 J/m² for this one", "PtSi ends, before relaxing and in one cell of its face, in Pt₂Si, Si at 0.9 Å, Si at 1.7 Å, Pt₂Si at 2.5 Å", "HfC ends, before relaxing and in one cell of its face, in HfC, HfC at 2.3 Å"], "other_endings": [], "bonding": "shortest distance across 1.90 Å (C–Si, the film's atom first); contacts within 1.17 times their covalent radii and 0.7 Å of both atoms' shortest: C–Si 1.7 per nm² at 1.90–1.93 Å, C–Pt 5.9 per nm² at 2.16–2.41 Å, Hf–Si 5.9 per nm² at 2.73–3.33 Å, Hf–Pt 6.8 per nm² at 2.77–3.19 Å", "structure": {"cell_A": [[-7.212, 0.0, 0.0], [-3.606, -16.33, 0.0], [0.0, 0.0, 35.84]], "symbols": "Pt Pt Si Si Si Si Pt Pt Pt Pt Si Si Si Si Pt Pt Pt Pt Si Si Si Si Pt Pt Pt Pt Si Si Si Si Pt Pt Pt Pt Si Si Si Si Pt Pt Pt Pt Si Si Si Si Pt Pt Pt Pt Si Si Si Si Pt Pt Pt Pt Si Si Si Si Pt Pt Pt Pt Si Si Si Si Pt Pt Pt Pt Si Si Si Si Pt Pt Pt Pt Si Si Si Si Pt Pt Pt Pt Si Si Si Si Pt Pt Hf C Hf C Hf C Hf C Hf C Hf C Hf C Hf C Hf C Hf C Hf C Hf C Hf C Hf C Hf C Hf C Hf C Hf C Hf C Hf C Hf C Hf C Hf C Hf C Hf C Hf C Hf C Hf C Hf C Hf C Hf C Hf C Hf C Hf C Hf C Hf C Hf C Hf C Hf C Hf C Hf C Hf C Hf C Hf C Hf C Hf C Hf C Hf C Hf C Hf C Hf C Hf C Hf C Hf C Hf C", "substrate_atoms": 96, "positions_from_the_learned_potential_A": [[-4.51, -3.81, 7.05], [-6.31, -7.96, 7.08], [-6.31, -2.22, 6.95], [-6.31, -5.59, 7.61], [-4.51, -7.68, 8.52], [-4.5, -2.93, 9.19], [-4.51, -5.37, 9.45], [-6.3, -1.36, 9.47], [-4.5, -7.77, 10.97], [-6.32, -3.72, 11.03], [-6.31, -6.13, 11.15], [-6.31, -1.34, 11.85], [-4.51, -3.42, 12.62], [-4.49, -6.8, 13.27], [-4.54, -1.05, 13.47], [-6.26, -5.15, 13.46], [-4.42, -3.46, 14.99], [-6.3, -7.56, 15.04], [-6.33, -1.83, 15.23], [-6.21, -5.16, 15.84], [-4.58, -7.09, 16.72], [-4.44, -2.34, 17.1], [-4.47, -4.73, 17.51], [-6.28, -0.92, 17.5], [-0.91, -3.81, 7.05], [-2.71, -7.96, 7.08], [-2.71, -2.22, 6.95], [-2.71, -5.59, 7.61], [-8.11, -7.68, 8.52], [-0.89, -2.93, 9.19], [-8.12, -5.37, 9.45], [-2.7, -1.36, 9.47], [-8.11, -7.77, 10.97], [-2.71, -3.72, 11.03], [-2.7, -6.13, 11.15], [-2.7, -1.34, 11.85], [-0.9, -3.42, 12.62], [-8.07, -6.78, 13.27], [-0.9, -1.04, 13.48], [-2.67, -5.15, 13.45], [-0.88, -3.49, 15.0], [-2.69, -7.42, 14.97], [-2.61, -1.77, 15.26], [-2.61, -5.15, 15.98], [-8.11, -7.31, 16.73], [-1.14, -2.6, 17.85], [-7.92, -5.01, 17.46], [-2.68, -0.69, 17.47], [-4.51, -11.98, 7.05], [-6.31, -16.13, 7.08], [-6.31, -10.39, 6.95], [-6.31, -13.75, 7.61], [-4.51, -15.85, 8.52], [-4.5, -11.1, 9.19], [-4.51, -13.54, 9.45], [-6.3, -9.52, 9.47], [-4.5, -15.93, 10.97], [-6.32, -11.88, 11.03], [-6.31, -14.29, 11.15], [-6.31, -9.51, 11.85], [-4.51, -11.59, 12.62], [-4.5, -14.97, 13.3], [-4.5, -9.21, 13.45], [-6.31, -13.32, 13.46], [-4.5, -11.53, 15.0], [-6.33, -15.67, 15.02], [-6.38, -9.98, 15.32], [-6.35, -13.32, 15.85], [-4.44, -15.4, 16.89], [-4.63, -10.63, 17.41], [-4.59, -13.01, 17.35], [-6.39, -8.98, 17.56], [-8.12, -11.98, 7.05], [-9.92, -16.13, 7.08], [-2.71, -10.39, 6.95], [-9.92, -13.75, 7.61], [-8.11, -15.85, 8.52], [-8.11, -11.1, 9.19], [-8.12, -13.54, 9.45], [-2.7, -9.52, 9.47], [-8.11, -15.93, 10.97], [-2.71, -11.88, 11.03], [-9.91, -14.29, 11.15], [-2.7, -9.51, 11.85], [-8.11, -11.59, 12.62], [-8.13, -14.97, 13.3], [-8.1, -9.2, 13.47], [-9.94, -13.33, 13.51], [-8.14, -11.63, 14.99], [-9.93, -15.71, 15.12], [-2.69, -9.92, 15.16], [-9.89, -13.31, 15.97], [-8.13, -15.36, 16.73], [-8.53, -10.48, 17.84], [-8.05, -12.98, 17.53], [-2.91, -8.83, 17.25], [-9.83, -12.51, 28.81], [-7.7, -13.25, 28.89], [-7.7, -13.25, 26.55], [-9.83, -12.51, 26.6], [-9.83, -12.51, 24.27], [-7.7, -13.25, 24.27], [-7.69, -13.26, 21.97], [-9.83, -12.5, 21.94], [-9.85, -12.56, 19.75], [-7.7, -13.24, 19.66], [-8.52, -15.48, 28.81], [-6.39, -16.22, 28.89], [-6.38, -16.22, 26.55], [-8.52, -15.48, 26.6], [-8.52, -15.48, 24.27], [-6.38, -16.22, 24.27], [-6.41, -16.22, 21.99], [-8.51, -15.48, 21.93], [-8.55, -15.46, 19.66], [-6.4, -16.22, 19.63], [-8.19, -8.06, 28.81], [-6.06, -8.8, 28.89], [-6.06, -8.8, 26.55], [-8.19, -8.06, 26.6], [-8.19, -8.05, 24.27], [-6.06, -8.8, 24.27], [-6.06, -8.79, 21.97], [-8.18, -8.05, 21.93], [-8.2, -8.03, 19.69], [-6.05, -8.78, 19.7], [-6.88, -11.02, 28.81], [-4.75, -11.77, 28.89], [-4.75, -11.76, 26.55], [-6.88, -11.03, 26.6], [-6.88, -11.02, 24.27], [-4.74, -11.76, 24.27], [-4.74, -11.77, 22.05], [-6.84, -11.03, 21.94], [-6.8, -11.04, 19.73], [-4.67, -11.68, 19.25], [-5.57, -13.99, 28.81], [-3.43, -14.74, 28.89], [-3.43, -14.73, 26.55], [-5.57, -13.99, 26.6], [-5.57, -13.99, 24.27], [-3.43, -14.73, 24.27], [-3.44, -14.73, 22.0], [-5.57, -13.98, 21.93], [-5.58, -14.08, 19.69], [-3.43, -14.72, 19.75], [-6.55, -3.6, 28.81], [-4.42, -4.35, 28.89], [-4.42, -4.34, 26.55], [-6.55, -3.6, 26.6], [-6.55, -3.6, 24.27], [-4.42, -4.34, 24.27], [-4.43, -4.36, 21.98], [-6.55, -3.6, 21.92], [-6.53, -3.58, 19.7], [-4.42, -4.36, 19.66], [-5.24, -6.57, 28.81], [-3.11, -7.31, 28.89], [-3.11, -7.31, 26.55], [-5.24, -6.57, 26.6], [-5.24, -6.57, 24.27], [-3.11, -7.31, 24.27], [-3.11, -7.32, 22.0], [-5.25, -6.57, 21.91], [-5.24, -6.59, 19.64], [-3.1, -7.35, 19.65], [-3.93, -9.54, 28.81], [-9.01, -10.28, 28.89], [-9.01, -10.28, 26.55], [-3.93, -9.54, 26.6], [-3.93, -9.54, 24.27], [-9.01, -10.28, 24.27], [-8.98, -10.29, 21.98], [-3.92, -9.56, 21.96], [-3.88, -9.48, 19.78], [-8.93, -10.32, 19.71], [-3.6, -2.12, 28.81], [-1.47, -2.86, 28.89], [-1.47, -2.86, 26.55], [-3.6, -2.12, 26.6], [-3.6, -2.12, 24.27], [-1.47, -2.86, 24.27], [-1.46, -2.85, 21.98], [-3.61, -2.11, 21.95], [-3.59, -2.12, 19.76], [-1.46, -2.81, 19.71], [-2.29, -5.09, 28.81], [-7.37, -5.83, 28.89], [-7.37, -5.83, 26.55], [-2.29, -5.09, 26.6], [-2.29, -5.09, 24.27], [-7.37, -5.83, 24.27], [-7.37, -5.81, 21.97], [-2.3, -5.09, 21.94], [-2.34, -5.14, 19.73], [-7.4, -5.77, 19.56], [-0.65, -0.63, 28.81], [-5.73, -1.38, 28.89], [-5.73, -1.37, 26.55], [-0.65, -0.63, 26.6], [-0.65, -0.63, 24.27], [-5.73, -1.37, 24.27], [-5.74, -1.36, 21.98], [-0.65, -0.63, 21.98], [-0.65, -0.55, 19.78], [-5.74, -1.34, 19.63]], "relaxed_positions_A": [[-4.51, -3.81, 7.05], [-6.31, -7.96, 7.08], [-6.31, -2.22, 6.95], [-6.31, -5.59, 7.61], [-4.51, -7.68, 8.52], [-4.5, -2.93, 9.19], [-4.51, -5.37, 9.45], [-6.3, -1.36, 9.47], [-4.5, -7.77, 10.97], [-6.32, -3.72, 11.03], [-6.31, -6.13, 11.15], [-6.31, -1.34, 11.85], [-4.51, -3.42, 12.62], [-4.5, -6.78, 13.29], [-4.52, -1.04, 13.47], [-6.27, -5.13, 13.49], [-4.45, -3.42, 15.0], [-6.29, -7.56, 15.06], [-6.35, -1.79, 15.27], [-6.22, -5.13, 15.88], [-4.58, -7.05, 16.76], [-4.51, -2.29, 17.11], [-4.47, -4.65, 17.54], [-6.34, -0.85, 17.52], [-0.91, -3.81, 7.05], [-2.71, -7.96, 7.08], [-2.71, -2.22, 6.95], [-2.71, -5.59, 7.61], [-8.11, -7.68, 8.52], [-0.89, -2.93, 9.19], [-8.12, -5.37, 9.45], [-2.7, -1.36, 9.47], [-8.11, -7.77, 10.97], [-2.71, -3.72, 11.03], [-2.7, -6.13, 11.15], [-2.7, -1.34, 11.85], [-0.9, -3.42, 12.62], [-8.09, -6.76, 13.31], [-0.9, -1.01, 13.47], [-2.69, -5.12, 13.47], [-0.9, -3.42, 14.98], [-2.68, -7.42, 14.99], [-2.62, -1.74, 15.26], [-2.63, -5.1, 15.99], [-8.1, -7.26, 16.73], [-1.2, -2.55, 17.88], [-7.95, -4.93, 17.44], [-2.73, -0.66, 17.48], [-4.51, -11.98, 7.05], [-6.31, -16.13, 7.08], [-6.31, -10.39, 6.95], [-6.31, -13.75, 7.61], [-4.51, -15.85, 8.52], [-4.5, -11.1, 9.19], [-4.51, -13.54, 9.45], [-6.3, -9.52, 9.47], [-4.5, -15.93, 10.97], [-6.32, -11.88, 11.03], [-6.31, -14.29, 11.15], [-6.31, -9.51, 11.85], [-4.51, -11.59, 12.62], [-4.51, -14.93, 13.31], [-4.5, -9.18, 13.44], [-6.33, -13.31, 13.47], [-4.52, -11.5, 14.98], [-6.31, -15.66, 15.03], [-6.38, -9.95, 15.36], [-6.38, -13.3, 15.87], [-4.47, -15.37, 16.85], [-4.63, -10.61, 17.43], [-4.59, -12.97, 17.32], [-6.33, -8.88, 17.61], [-8.12, -11.98, 7.05], [-9.92, -16.13, 7.08], [-2.71, -10.39, 6.95], [-9.92, -13.75, 7.61], [-8.11, -15.85, 8.52], [-8.11, -11.1, 9.19], [-8.12, -13.54, 9.45], [-2.7, -9.52, 9.47], [-8.11, -15.93, 10.97], [-2.71, -11.88, 11.03], [-9.91, -14.29, 11.15], [-2.7, -9.51, 11.85], [-8.11, -11.59, 12.62], [-8.14, -14.96, 13.31], [-8.12, -9.18, 13.47], [-9.93, -13.31, 13.52], [-8.15, -11.57, 15.0], [-9.9, -15.69, 15.1], [-2.71, -9.9, 15.19], [-9.88, -13.28, 15.99], [-8.13, -15.31, 16.74], [-8.56, -10.47, 17.87], [-8.05, -12.93, 17.56], [-2.9, -8.82, 17.28], [-9.84, -12.48, 28.85], [-7.7, -13.22, 28.93], [-7.7, -13.22, 26.59], [-9.84, -12.48, 26.64], [-9.84, -12.47, 24.31], [-7.7, -13.22, 24.31], [-7.69, -13.22, 21.99], [-9.84, -12.47, 21.98], [-9.86, -12.52, 19.76], [-7.71, -13.22, 19.7], [-8.52, -15.44, 28.85], [-6.39, -16.19, 28.93], [-6.39, -16.18, 26.59], [-8.52, -15.45, 26.64], [-8.52, -15.44, 24.31], [-6.39, -16.18, 24.31], [-6.42, -16.19, 22.02], [-8.52, -15.45, 21.98], [-8.55, -15.42, 19.67], [-6.4, -16.17, 19.66], [-8.2, -8.02, 28.85], [-6.07, -8.77, 28.93], [-6.06, -8.76, 26.59], [-8.2, -8.02, 26.64], [-8.2, -8.02, 24.31], [-6.06, -8.76, 24.31], [-6.07, -8.75, 21.99], [-8.19, -8.01, 21.97], [-8.21, -7.99, 19.7], [-6.07, -8.73, 19.75], [-6.89, -10.99, 28.85], [-4.75, -11.73, 28.93], [-4.75, -11.73, 26.59], [-6.89, -10.99, 26.64], [-6.88, -10.99, 24.31], [-4.75, -11.73, 24.31], [-4.75, -11.73, 22.08], [-6.86, -11.0, 21.98], [-6.82, -11.0, 19.76], [-4.69, -11.67, 19.35], [-5.57, -13.96, 28.85], [-3.44, -14.7, 28.93], [-3.44, -14.7, 26.59], [-5.57, -13.96, 26.64], [-5.57, -13.96, 24.31], [-3.44, -14.7, 24.31], [-3.45, -14.69, 22.02], [-5.58, -13.94, 21.97], [-5.58, -14.02, 19.69], [-3.44, -14.68, 19.8], [-6.56, -3.57, 28.85], [-4.43, -4.31, 28.93], [-4.43, -4.31, 26.59], [-6.56, -3.57, 26.64], [-6.56, -3.57, 24.31], [-4.42, -4.31, 24.31], [-4.45, -4.33, 21.99], [-6.56, -3.57, 21.96], [-6.55, -3.54, 19.69], [-4.44, -4.34, 19.7], [-5.25, -6.54, 28.85], [-3.12, -7.28, 28.93], [-3.11, -7.28, 26.59], [-5.25, -6.54, 26.64], [-5.25, -6.54, 24.31], [-3.11, -7.28, 24.31], [-3.11, -7.28, 22.02], [-5.25, -6.53, 21.95], [-5.25, -6.56, 19.66], [-3.11, -7.32, 19.67], [-3.93, -9.51, 28.85], [-9.02, -10.25, 28.93], [-9.02, -10.25, 26.59], [-3.94, -9.51, 26.64], [-3.93, -9.51, 24.31], [-9.01, -10.25, 24.31], [-9.0, -10.26, 22.01], [-3.92, -9.51, 22.0], [-3.9, -9.48, 19.81], [-8.95, -10.29, 19.74], [-3.61, -2.08, 28.85], [-1.48, -2.83, 28.93], [-1.48, -2.82, 26.59], [-3.61, -2.09, 26.64], [-3.61, -2.08, 24.31], [-1.47, -2.82, 24.31], [-1.47, -2.82, 22.01], [-3.62, -2.08, 21.99], [-3.61, -2.1, 19.77], [-1.49, -2.77, 19.75], [-2.3, -5.05, 28.85], [-7.38, -5.8, 28.93], [-7.38, -5.79, 26.59], [-2.3, -5.05, 26.64], [-2.3, -5.05, 24.31], [-7.38, -5.79, 24.31], [-7.38, -5.79, 21.99], [-2.3, -5.06, 21.96], [-2.33, -5.08, 19.74], [-7.41, -5.74, 19.6], [-0.66, -0.6, 28.85], [-5.74, -1.34, 28.93], [-5.74, -1.34, 26.59], [-0.66, -0.6, 26.64], [-0.66, -0.6, 24.31], [-5.74, -1.34, 24.31], [-5.74, -1.33, 22.01], [-0.66, -0.59, 22.01], [-0.67, -0.52, 19.81], [-5.76, -1.29, 19.67]], "largest_force_eV_per_A": 0.06}, "run_times": ["structure search with the learned potential PET-MAD and D3 (206 atoms): 378 s on 16 vCPUs (AMD EPYC).", "r²SCAN+rVV10 relaxation of a slab in our DFT code, 3 runs (96 to 206 atoms): 165 to 856 s each on 16 vCPUs (AMD EPYC).", "r²SCAN+rVV10 single point of a slab in our DFT code, 3 runs (96 to 206 atoms): 78 to 902 s each on 16 vCPUs (AMD EPYC)."]}